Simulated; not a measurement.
{"formula": "Ba2GaSbO6", "space_group": "Fm-3m", "property": "phonon spectrum", "method": {"name": "harmonic phonons by finite displacements in r²SCAN", "program": "The DFT code for the forces and phonopy 4.13 for the interpolation, with our own scripts for the force constants and sums", "known_error": "In our tests of r²SCAN on insulators without moments, the highest optical frequency at Γ, without any longitudinal shift, was typically 1.3% from the measured one (91 crystals) and the entropy at 298 K 1.2% (62), with nine in ten within about 6 and 4%, but one soft polar mode was 30% too low."}, "notes": ["The force constants are from frozen waves at 6 distinct wavevectors, on a superlattice that is at least 16 Å across.", "The LO–TO splitting is from Born charges and ε∞ found by perturbation theory with r²SCAN.", "The sums over the modes are given whether or not the crystal survives to each temperature, and leave out anharmonicity and thermal expansion.", "An instability between the calculated wavevectors could be missed, as could a weak one to a uniform strain.", "The Debye temperature is that of a Debye spectrum with the same mean frequency, and can lie far from the usual one, which rests on the sound waves.", "The dispersion's lines are in the reciprocal axes of the conventional cell, and run from Γ up to the wave that doubles the primitive cell. A point with * is interpolated, which is least sure for the lowest branches, and can make a real mode imaginary. At ζ = 0 the longitudinal modes have their shift for that direction.", "The values leave out spin–orbit coupling.", "The remaining notes are on the crystal's structure and ground state.", "The gap in r²SCAN is typically 20 to 30% too narrow, by our tests."], "values": {"has_imaginary_modes": false, "highest_frequency_cm-1": 720, "optical_frequencies_at_gamma_cm-1": [135, 135, 135, 155, 155, 155, 158, 158, 158, 223, 223, 223, 276, 276, 276, 313, 313, 313, 379, 379, 379, 392, 392, 568, 568, 568, 720], "frequencies_at_zone_boundary_cm-1": {"L": [94, 94, 108, 108, 117, 121, 178, 178, 193, 193, 214, 215, 225, 234, 234, 239, 298, 298, 339, 339, 351, 351, 429, 432, 504, 504, 514, 514, 691, 715], "X": [109, 110, 110, 110, 110, 149, 149, 157, 169, 184, 213, 226, 226, 283, 283, 292, 292, 309, 328, 328, 349, 349, 397, 434, 446, 572, 572, 580, 647, 699]}, "dispersion_cm-1": {"(ζ, 0, 0)": {"ζ = 0": [0, 0, 0, 135, 135, 135, 155, 155, 155, 158, 158, 162, 223, 223, 276, 276, 276, 276, 313, 313, 379, 379, 379, 392, 392, 422, 568, 568, 671, 720], "ζ = 1/2": [77, 77, 110, 122, 122, 123, 155, 155, 170, 182, 199, 199, 229, 244, 244, 286, 286, 293, 320, 320, 368, 368, 395, 408, 433, 495, 570, 570, 660, 715], "ζ = 1": [109, 110, 110, 110, 110, 149, 149, 157, 169, 184, 213, 226, 226, 283, 283, 292, 292, 309, 328, 328, 349, 349, 397, 434, 446, 572, 572, 580, 647, 699]}, "(ζ, ζ, 0)": {"ζ = 0": [0, 0, 0, 135, 135, 135, 155, 155, 155, 158, 158, 162, 223, 223, 276, 276, 276, 276, 313, 313, 379, 379, 379, 392, 392, 422, 568, 568, 671, 720], "ζ = 1/2": [79, 97, 109, 120, 123, 131, 159, 176, 183, 194, 204, 209, 229, 235, 256, 265, 297, 315, 321, 322, 352, 363, 421, 436, 467, 504, 514, 573, 681, 711], "ζ = 1": [109, 110, 110, 110, 110, 149, 149, 157, 169, 184, 213, 226, 226, 283, 283, 292, 292, 309, 328, 328, 349, 349, 397, 434, 446, 572, 572, 580, 647, 699]}, "(ζ, ζ, ζ)": {"ζ = 0": [0, 0, 0, 135, 135, 135, 155, 155, 155, 158, 158, 162, 223, 223, 276, 276, 276, 276, 313, 313, 379, 379, 379, 392, 392, 422, 568, 568, 671, 720], "ζ = 1/4*": [56, 56, 109, 123, 127, 127, 159, 166, 166, 179, 182, 182, 226, 226, 264, 265, 294, 294, 314, 314, 371, 371, 399, 434, 439, 439, 554, 554, 682, 719], "ζ = 1/2": [94, 94, 108, 108, 117, 121, 178, 178, 193, 193, 214, 215, 225, 234, 234, 239, 298, 298, 339, 339, 351, 351, 429, 432, 504, 504, 514, 514, 691, 715]}}, "density_of_states": {"bin_width_cm-1": 40, "percent_of_modes": [0, 2, 13, 8, 12, 10, 7, 9, 10, 3, 7, 3, 2, 4, 4, 0, 2, 5]}, "mean_frequency_cm-1": 301, "mean_frequency_by_element_cm-1": {"Ba": 126, "Ga": 199, "Sb": 242, "O": 387}, "debye_temperature_of_the_mean_frequency_K": 578, "widest_gap_cm-1": 67, "branch_groups": [{"branches": 28, "range_cm-1": [0, 580], "kinetic_energy_percent": {"O": 57, "Ba": 21, "Ga": 11, "Sb": 11}}, {"branches": 2, "range_cm-1": [647, 720], "kinetic_energy_percent": {"O": 96}}], "zero_point_energy_meV_per_atom": 56.0, "vibrational_free_energy_meV_per_atom": {"50 K": 56, "100 K": 54, "200 K": 44, "298 K": 25, "600 K": -72, "1000 K": -256}, "vibrational_entropy_J_per_K_mol_atoms": {"50 K": 1.3, "100 K": 5.5, "200 K": 14.7, "298 K": 22.3, "600 K": 37.9, "1000 K": 50.2}, "isochoric_heat_capacity_J_per_K_mol_atoms": {"50 K": 3.3, "100 K": 9.5, "200 K": 17.1, "298 K": 20.5, "600 K": 23.6, "1000 K": 24.4}, "isochoric_specific_heat_at_298_K_J_per_g_K": 0.364, "mean_on_site_force_constant_N_per_m": {"Ba": 144, "Ga": 182, "Sb": 531, "O": 163}, "rms_displacement_along_one_axis_at_298_K_Å": {"Ba": 0.067, "Ga": 0.064, "Sb": 0.05, "O": 0.079}, "rms_displacement_along_one_axis_at_0_K_Å": {"Ba": 0.033, "Ga": 0.037, "Sb": 0.027, "O": 0.057}}, "structure": {"cell": {"a": 8.059}, "sites": [["Ba", "8c", 0.25, 0.25, 0.25], ["Ga", "4a", 0, 0, 0], ["Sb", "4b", 0.5, 0.5, 0.5], ["O", "24e", 0.2513, 0, 0]], "relaxed_in": "r²SCAN", "starting_structure": "a calculated one from the Alexandria database"}, "ground_state": {"method": "r²SCAN", "program": "dft", "energy_above_hull_meV_per_atom": 0, "magnetic_order": "none"}, "notes_on_the_results": {"notes": ["The optical frequencies at Γ are without the shift of the longitudinal modes, which takes none above the highest.", "The zone's boundary is listed only where a wave doubles the cell. The softest mode there has 70% of its kinetic energy on Ba, 19% on Sb and 11% on O, and moves the atoms mostly across the wavevector. Ba moves furthest."]}, "run_times": {"this_property": ["r²SCAN single point (10 atoms, 256 k-points): 8 s on 4 vCPUs (AMD EPYC).", "r²SCAN single point, 24 runs: from 7 s (10 atoms, 256 k-points) to 39 s (40 atoms, 64 k-points) on 16 vCPUs (AMD EPYC), summing to 9.8 min.", "r²SCAN DFPT permittivity and Born charges with their ground state (10 atoms, 6×6×6 k-mesh, further k-points of its own for the field's response): 18 s on 16 vCPUs (AMD EPYC).", "phonopy, phonon spectrum and thermal properties from given force constants (10 atoms): 3 s on 4 vCPUs (AMD EPYC).", "phonopy, phonon density of states from given force constants (10 atoms): 4 s on 4 vCPUs (AMD EPYC).", "phonopy, phonon dispersion from given force constants (10 atoms): 2 s on 4 vCPUs (AMD EPYC).", "Together these used 2.7 vCPU-hours."]}}